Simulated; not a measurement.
{"property": "binding of a point defect to a dislocation", "host": "GaSb", "host_structure": "zinc-blende", "dislocation": "30° Shockley partial", "burgers_vector": "1/6⟨112⟩, 2.50 Å long", "line": "⟨110⟩", "glide_plane": "{111}", "core": "Ga core", "form": "glide set, with its core atoms paired along the line", "defect": "Ge in place of Sb", "series": ["Substitutes for Sb, and its vacancy, at the 30° Shockley partial (Ga core) in GaSb, by defect", "Ge in place of Sb at the dislocations of GaSb, by dislocation"], "definition": "The defect's energy in the perfect crystal less that at its best place found at the core, each over the same cell without it, so that a positive value means attraction. The defect is defined by the atoms added and removed, and may take any shape. The main value has the Fermi level at the middle of each method's own gap, and on each side the charge that HSE06 makes stable there, among those found. The cores' own bands keep their filling.", "cell": "A periodic cell of 576 atoms, 17.3 Å long along the line, has two straight dislocations of opposite sign, joined by a ribbon of intrinsic stacking fault. Each lies 21 Å from the nearest other, and the cell was strained to cancel its mean stress, except along the line. The two cores are chemically unlike, and can carry opposite charges, which shifts each one's electrostatic potential. One dislocation takes the defect.", "method": "Plane-wave PAW DFT in our DFT code, at 0 K, with no vibrations or spin–orbit coupling. Every run has a cutoff of 330 eV (the middle of its fade, and below the program's default for many elements), with our DFT code's larger frozen core for Sb, and Gaussian smearing of 0.01 eV. r²SCAN relaxed the structures, at its own lattice. The values in HSE06 and a dielectric-dependent r²SCAN hybrid (6.4% exact exchange, which is 1/ε∞ in r²SCAN) are single points on those. Each supercell's energy follows our DFT code's search for lower electronic states, magnetic ones included. The reference is a perfect supercell of 576 atoms with the same length along the line. Forces are under 0.02 eV/Å, at the k-point (¼, ¼, ¼). Charged cells have Kumagai and Oba's correction, with r²SCAN's static permittivity (a mean of 16.8), and the two cells are aligned by the potential at the atoms farthest from the cores. A charge counts only where our own test finds its carriers bound to the defect, and not spread through the cell or along a core. A carrier that only a hybrid's own relaxation would trap is missed.", "search": "At the core the learned potential PET-MAD made 68 relaxations, from unlike sites and from random leaps. At each charge of the main search another learned potential relaxed 48 starts. DFT relaxed 20 structures: the lowest of those and some sites picked for their strain or bonding, and at other charges its own lowest and some with a bond opened, and some for their likeness to the crystal's best. The perfect crystal was searched likewise, with 3 in DFT.", "known_errors": "This kind of calculation missed its small check against measurements. In Si, r²SCAN binds neutral O 44% and neutral B 90% more strongly than measured, and neutral Au 53% more weakly, though measurements average over sites. A weaker check of sites, mostly against images of nitride alloys, passed with 9 of 10: in eight cases in GaN, AlN and diamond (four from one experiment) r²SCAN puts the solute on the observed side of the core, as its size alone would, and in GaN it picks the dislocation that gathers more Al, but not the one that gathers more Mg. Binding energies in other hosts, and the charge levels, are unchecked. In 15 repeats, a cell with 1.8 times the atoms changed r²SCAN's binding by 0.025 eV (3%) on average, and by up to 0.08 eV (20%) for a charged dopant in GaAs. In 5, a longer line changed it by 0.016 eV (1%) on average. In 29 random cases, two searches from different seeds, one twice as wide and neither with exchanges of atoms, gave main values within 0.05 eV in 25. For a vacancy and an interstitial in SiC they differed by 0.6 and 0.7 eV (19 and 66%). In 6 cases the energy at some charge differed by over 0.1 eV, so the other charges and the levels are less sure. On 67 bindings in 14 semiconductors, r²SCAN in VASP differed by 0.024 eV (2%) on average, and at most by 0.18 eV (43%), for Cu in InP. That leaves out five in which VASP ended in another spin state, and those in which it gave no value. In 58 tests of r²SCAN, PBEsol and RPBE on small cells, these settings gave forces within 0.5% of those at 600 eV with the default cores.", "doubts": ["A charged defect's binding here includes the electrostatic potential of a charged line, which depends on the distance to the other core, and in a real crystal on its screening.", "Some of these results are doubtful; see the notes after them."], "charge": {"at_the_core": -1, "in_the_perfect_crystal": -1}, "binding_energy_eV": {"r²SCAN": -0.04, "HSE06": -0.05, "dielectric-dependent r²SCAN hybrid": -0.04}, "agreement": "All find repulsion. They span 0.01 eV, or 23% of their mean size.", "by_charge": {"+3": {"r²SCAN at the core": "leaves holes in a band", "r²SCAN in the perfect crystal": "not calculated"}, "+1": {"r²SCAN at the core": "4 Ga at 2.44–2.53 Å, 0.0 μB, but not stable while the clean core is neutral, so the core itself may hold these carriers", "r²SCAN in the perfect crystal": "leaves holes in a band"}, "0": {"r²SCAN at the core": "leaves holes in a band", "r²SCAN in the perfect crystal": "leaves holes in a band"}, "−1": {"r²SCAN at the core": "4 Ga at 2.42–2.45 Å, 0.0 μB", "r²SCAN in the perfect crystal": "4 Ga at 2.46 Å, 0.0 μB", "binding_eV": {"r²SCAN": -0.04, "HSE06": -0.05}}}, "charge_levels": {"about": "Transitions between the charges that count, in eV above the perfect crystal's valence edge, so with no shallow, hydrogen-like ones. HSE06 has only the charges that r²SCAN makes stable in or near its gap, at the core or in the crystal. The core's are given only within the window in which the clean core stays neutral, as judged by the clean array's bands and by opening a bond to trap two carriers.", "r²SCAN": {"crystal's_gap": 0.42, "in_the_perfect_crystal": "none found", "window": [0.09, 0.36], "at_the_core": "none found", "binding_eV_with_the_Fermi_level_at_the_window's_ends": [-0.04, -0.04]}, "HSE06": {"crystal's_gap": 0.78, "in_the_perfect_crystal": "none found", "window": [0.1, 0.69], "at_the_core": "none found", "binding_eV_with_the_Fermi_level_at_the_window's_ends": [-0.03, -0.05]}}, "by_place": {"about": "r²SCAN's binding at each unlike place that it relaxed, with the charge −1 there and in the perfect crystal.", "columns": ["x from the core's middle (Å)", "y", "the clean site's volume (% over the crystal's)", "nearest atoms", "binding (eV)"], "rows": [[9.5, -11.2, 0.1, "4 Ga at 2.46 Å", 0.01, "between the dislocations"], [-1.2, 6.7, -2.5, "4 Ga at 2.42–2.45 Å", -0.04], [-6.0, -0.5, -0.8, "4 Ga at 2.42–2.47 Å", -0.07], [-4.4, -4.1, 1.4, "4 Ga at 2.45–2.51 Å", -0.08], [6.0, -0.5, 0.7, "4 Ga at 2.46–2.48 Å", -0.12], [-0.6, -4.0, 3.8, "4 Ga at 2.44–2.55 Å", -0.16], [0.1, 3.1, 0.3, "4 Ga at 2.43–2.46 Å", -0.2], [2.4, -0.5, 1.1, "4 Ga at 2.42–2.48 Å", -0.22], [2.2, -0.5, 9.8, "4 Ga at 2.48–2.50 Å", -0.3]]}, "structures_in_r²SCAN": {"about": "Of the main states. Atoms are given in Å from the guest, with z along the line, and at the core y normal to {111}. The crystal's nearest neighbours are 2.66 Å apart. A Löwdin charge depends on its basis, and suits only a comparison of the two places.", "clean_core": {"period_ang": 8.67, "in_8.67_ang_of_line": {"rings_of_3_4_5_or_7_atoms": {"5": 3}, "atoms_without_their_four_usual_neighbours": {"Ga bonded to 1 Ga and 3 Sb": 2}}, "shortest_and_longest_bonds_ang": {"Ga–Sb": [2.61, 2.76], "Ga–Ga": [2.51, 2.51]}, "least_and_greatest_bond_angle_deg": [87, 130]}, "at_the_core": {"ang_from_the_core's_middle": 6.8, "side": "the extra half-plane's (compressed)", "clean_site's_Voronoi_volume_percent_over_the_crystal's": -2.5, "clean_site's_neighbours": {"Ga": 4}, "electron's_potential_energy_at_the_clean_site_over_the_far_atoms'_eV": 0.14, "nearest_atoms": "4 Ga at 2.42–2.45 Å", "ang_off_its_site": 0.02, "host_atoms_that_moved_over_0.3_bonds": 0, "Lowdin_charge_e": -0.11, "moment_added_to_the_cell_muB": 0.0, "charge_correction_eV": 0.03, "atoms": ["Ge 0.00 0.00 0.00", "Ga 0.04 -2.42 0.02", "Ga -1.13 0.74 -2.01", "Ga 2.33 0.73 -0.11", "Ga -1.13 0.75 2.04", "Sb -3.66 -0.12 -2.02", "Sb -1.24 3.40 -2.14", "Sb 2.51 3.38 -0.10", "Sb -1.24 3.40 2.20", "Sb 3.74 -0.05 1.99", "Sb 1.23 -3.51 -2.11", "Sb 1.26 -3.53 2.07", "Sb 0.02 -0.09 4.29", "Sb 0.02 -0.08 -4.30", "Sb -3.65 -0.11 2.29", "Sb -2.34 -3.64 0.19", "Sb 3.73 -0.05 -2.27"]}, "in_the_perfect_crystal": {"nearest_atoms": "4 Ga at 2.46 Å", "ang_off_its_site": 0.0, "host_atoms_that_moved_over_0.3_bonds": 0, "Lowdin_charge_e": -0.1, "moment_added_to_the_cell_muB": 0.0, "charge_correction_eV": 0.04, "atoms": ["Ge 0.00 0.00 0.00", "Ga 2.32 0.82 0.00", "Ga 0.00 -2.46 0.00", "Ga -1.16 0.82 2.01", "Ga -1.16 0.82 -2.01", "Sb 1.23 -3.51 2.14", "Sb 3.72 0.01 2.14", "Sb 3.72 0.01 -2.14", "Sb 1.23 -3.51 -2.14", "Sb 2.49 3.50 0.00", "Sb -2.47 -3.51 0.00", "Sb -3.71 0.01 -2.16", "Sb -1.25 3.50 2.16", "Sb -3.71 0.01 2.16", "Sb -1.25 3.50 -2.16", "Sb -0.02 0.01 4.30", "Sb -0.01 0.01 -4.30"]}}, "notes_on_the_results": {"doubts": ["The defect is hardly bound or is repelled, so the value is only that of the best place tried, 7 Å from the core's middle, and would tend to zero farther out.", "Our DFT code warned of gap_may_close in HSE06 and the dielectric-dependent r²SCAN hybrid."]}, "run_times": ["r²SCAN relaxation of the host alone in the dipole's cell, with a search for lower electronic states, in our DFT code (576 atoms): 65 s on one H100.", "a search of a defect's sites and shapes, with the learned potential PET-MAD, 2 runs (576 atoms): 206 to 313 s each on 16 vCPUs (AMD EPYC).", "r²SCAN relaxation of the defect in the dipole's cell, with a search for lower electronic states, in our DFT code, 20 runs (576 atoms): 61 to 166 s each on one H100.", "relaxations with a learned potential, and not DFT, 7 runs (576 atoms): 4 to 7 s each on one shared H100.", "r²SCAN relaxation of the host after the guest has left, in the dipole's cell, with a search for lower electronic states, in our DFT code (576 atoms): 88 s on one H100.", "HSE06 single point of the defect in the dipole's cell, with a search for lower electronic states, in our DFT code, 2 runs (576 atoms): 130 to 132 s each on one H100.", "HSE06 single point of the host alone in the dipole's cell, with a search for lower electronic states, in our DFT code (576 atoms): 136 s on one H100.", "r²SCAN relaxation of carriers that the clean core traps, in the dipole's cell, with a search for lower electronic states, in our DFT code, 2 runs (576 atoms): 66 to 72 s each on one H100.", "HSE06 single point of carriers that the clean core traps, in the dipole's cell, with a search for lower electronic states, in our DFT code (576 atoms): 133 s on one H100.", "dielectric-dependent r²SCAN hybrid single point of the defect in the dipole's cell, with a search for lower electronic states, in our DFT code (576 atoms): 167 s on one H100.", "dielectric-dependent r²SCAN hybrid single point of the host alone in the dipole's cell, with a search for lower electronic states, in our DFT code (576 atoms): 178 s on one H100.", "r²SCAN relaxation of the host alone in the perfect supercell, with a search for lower electronic states, in our DFT code (576 atoms): 57 s on one H100.", "r²SCAN relaxation of the defect in the perfect supercell, with a search for lower electronic states, in our DFT code, 3 runs (576 atoms): 58 to 71 s each on one H100.", "HSE06 single point of the defect in the perfect supercell, with a search for lower electronic states, in our DFT code (576 atoms): 144 s on one H100.", "HSE06 single point of the host alone in the perfect supercell, with a search for lower electronic states, in our DFT code (576 atoms): 136 s on one H100.", "dielectric-dependent r²SCAN hybrid single point of the defect in the perfect supercell, with a search for lower electronic states, in our DFT code (576 atoms): 163 s on one H100.", "dielectric-dependent r²SCAN hybrid single point of the host alone in the perfect supercell, with a search for lower electronic states, in our DFT code (576 atoms): 161 s on one H100."]}